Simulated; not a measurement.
{"material": "amorphous Ni₅₅Zr₂₆N₁₀W₉", "nominal_atomic_percent": {"N": 10.0, "Ni": 55.0, "W": 9.0, "Zr": 26.0}, "how_its_cells_were_made": "The learned potential PET-MAD-S 1.6 cooled 6 melts of about 100 atoms (starting temperature 3500 to 4200 K) at 77 to 92 K/ps, with its pressure corrected to DFT's, to 45% of their starting temperature, and then to 300 K in a few ps. VASP, in r²SCAN at one k-point, without spin, then relaxed each glass's atoms and volume at 0 K. Springs keep nitrogen atoms from pairing while a cell is hot, so a real melt might lose that nitrogen as gas. So fast a quench leaves more disorder than a real glass has, and the composition may really crystallise or unmix.", "cell": "Number 2 of 6. One cell's values scatter about the glass's.", "atoms_in_the_cell": {"N": 10, "Ni": 55, "W": 9, "Zr": 26}, "structure": {"method": "A learned potential's quench, relaxed in r²SCAN by VASP.", "cubic_cell_side_angstrom": 11.071, "positions_angstrom": {"N": [[9.97, 1.2, 6.38], [0.56, 0.36, 1.45], [7.93, 0.65, 8.48], [10.38, 0.73, 10.02], [3.24, 1.49, 0.06], [9.75, 5.82, 1.13], [1.95, 2.2, 6.87], [9.71, 3.24, 8.58], [1.16, 1.31, 4.2], [2.7, 9.56, 0.44]], "Ni": [[3.21, 9.41, 3.89], [4.42, 0.44, 3.26], [10.37, 8.65, 10.92], [4.86, 5.41, 6.65], [1.88, 5.84, 9.16], [1.75, 3.89, 7.86], [10.66, 10.37, 6.66], [4.37, 2.47, 1.51], [3.82, 9.29, 6.64], [1.96, 10.59, 7.88], [3.51, 7.06, 7.77], [6.16, 9.36, 7.3], [3.11, 6.39, 3.03], [10.61, 7.64, 6.23], [9.09, 8.52, 1.99], [11.06, 3.91, 9.78], [5.87, 3.19, 3.21], [3.85, 2.66, 4.12], [6.44, 3.59, 5.8], [7.0, 4.51, 10.57], [5.1, 7.96, 3.49], [9.01, 2.23, 2.0], [10.52, 9.3, 4.42], [7.97, 9.39, 10.94], [5.73, 1.4, 5.14], [5.77, 7.58, 5.96], [3.75, 6.66, 10.24], [6.75, 2.68, 1.07], [9.97, 3.7, 3.85], [6.54, 1.88, 7.8], [0.03, 1.99, 0.35], [7.92, 2.57, 4.22], [8.36, 9.98, 3.93], [7.46, 8.34, 8.86], [4.85, 0.28, 7.17], [7.42, 7.68, 4.07], [1.06, 5.42, 3.76], [10.43, 5.19, 5.65], [6.63, 6.94, 1.81], [5.85, 8.4, 10.84], [8.46, 8.87, 6.16], [4.02, 4.6, 8.9], [1.27, 7.73, 4.05], [8.1, 4.98, 4.54], [3.22, 4.76, 4.86], [2.16, 5.82, 0.81], [2.7, 4.1, 2.5], [6.59, 4.2, 8.07], [10.88, 5.6, 7.97], [3.76, 0.68, 9.28], [1.55, 9.13, 5.83], [1.66, 8.02, 10.79], [0.32, 7.07, 1.77], [6.97, 0.44, 0.48], [9.58, 7.5, 8.65]], "W": [[8.39, 6.93, 11.04], [6.42, 10.75, 9.29], [1.63, 5.96, 6.4], [5.68, 9.91, 4.85], [10.92, 6.26, 10.52], [8.72, 5.03, 9.07], [6.93, 0.78, 2.97], [6.73, 9.43, 2.16], [3.44, 7.32, 5.29]], "Zr": [[4.04, 2.86, 6.9], [9.55, 10.94, 1.14], [5.33, 2.55, 10.02], [3.87, 9.15, 9.3], [1.22, 3.22, 5.12], [9.83, 6.79, 3.76], [1.45, 11.04, 10.52], [4.43, 10.93, 0.79], [5.89, 6.45, 8.97], [8.02, 4.68, 1.94], [2.64, 0.42, 5.45], [5.65, 5.52, 4.14], [3.86, 7.98, 1.33], [10.2, 0.93, 4.25], [2.05, 1.61, 2.33], [4.93, 5.06, 0.99], [0.22, 1.67, 8.06], [2.38, 3.47, 10.66], [0.04, 4.22, 1.65], [8.94, 3.22, 6.58], [1.14, 9.49, 2.18], [7.87, 0.25, 6.3], [9.48, 10.21, 8.96], [0.98, 8.25, 8.27], [8.08, 6.4, 6.63], [8.61, 2.09, 10.03]]}}, "density": {"method": "The volume that VASP's r²SCAN gave after the learned potential's quench.", "known_error": "Against 31 measured amorphous metals it was 3% high on average, and its root-mean-square error in a change was 9%.", "g_per_cm3": 9.05}, "resistivity": {"method": "Calculated by the Kubo–Greenwood formula, in r²SCAN without spin, by our plane-wave PAW DFT code, at 500 eV on a shifted 3×3×3 mesh. The formula's delta function is broadened to a half-width of 0.1 eV at 1/e of its height. The conductivity is averaged over the axes. The structure is VASP's relaxed one, with no thermal motion, so the temperature enters only by the Fermi function. Spin–orbit coupling, localisation beyond the cell, and a real sample's impurities, voids and surfaces are left out.", "known_error": "It narrowly missed our bar on 93 measured amorphous metals with under 40% of Mn, Fe and Co. It was about 10% low on average, and the root-mean-square error of the logarithm was 26% (32% among films), against 53% for one constant. By a split made afterwards, the 71 that are based on transition metals give 21% against 28%, with 83% of clearly different pairs in the right order, where our bar is 85%. All ten that measure over 300 µΩ cm came out at 0.4 to 0.7 of that. Only one of the 93 held nitrogen, and none was a boride or phosphide of an early transition metal.", "at_300_k_microohm_cm": 187.0, "at_other_broadenings_microohm_cm": {"0.05 eV": 193.0, "0.2 eV": 184.0, "0.4 eV": 178.0}, "notes_on_the_results": {"cautions": ["Among the checked alloys that were calculated at 100 to 200 µΩ cm, one constant did as well as this method (22%), so a small difference from another such alloy may not be real."]}}, "density_of_states": {"method": "Our sums over the same levels, in r²SCAN without spin, by our plane-wave PAW DFT code, each broadened by exp(−x²/s²) with s = 0.15 eV, and counting both spins.", "known_error": "It wasn't checked against measurements. A measured Sommerfeld coefficient is larger than the bare one, by the electrons' coupling to vibrations and spins.", "at_the_fermi_level_per_ev_and_atom": 0.67}, "run_times": ["r²SCAN ground state and Kubo–Greenwood sums in our DFT code (100 atoms): 295 s on 16 vCPUs (AMD EPYC)."]}